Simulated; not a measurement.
{"material": "P-3m1 PtSe₂(0001) on Fm-3m PtIn₂(111)", "family": "joints between two conductors", "design": {"substrate": "PtIn2", "film": "PtSe2", "fit": 1}, "method": "One abrupt interface between two stoichiometric slabs in vacuum, at 0 K, with the film strained to the substrate. Indices are on the axes of each space group's standard setting. Each crystal was relaxed beforehand in r²SCAN+rVV10 in VASP. The learned potential PET-MAD ranked its faces and endings, and with D3 chose the arrangement, and but for magnetic metals and some other magnets set the film's thinning and inner displacements and each slab's far face, which DFT holds as they are. r²SCAN+rVV10 in our DFT code (PAW, 480 eV, dipole correction) relaxed up to 6 Å on each side of the interface, and the same atoms of each slab alone, for up to three pairs of endings. The values are those of the pair with the highest work of separation less the cost of its two cuts, which is the potential's less what the bare slabs gain in DFT.", "check_against_measurements": {"summary": "The works were compared with published values for 30 pairs. The 6 pairs of solid elements, whose values rest on estimated surface energies, were 0.27 J/m² off (root mean square), but the 24 of a metal on a carbide, nitride or boride, mostly measured as liquid drops and then raised by 28% (the median by which the solid metals' calculated surface energies exceed their liquids' measured surface tensions), were 1.3 J/m² too high on average, and their differences hardly beat predicting none (1.15 against 1.26 J/m²). The work functions of 41 faces, nearly all of elements, were 0.31 eV off, and 0.11 eV too low on average. Works between other compounds, and the distance, are unchecked. About a fifth of the library was added after this comparison: most of its magnets, ordered alloys and semimetals, every crystal of over 24 atoms, and those with Pr, Nd or a noble gas.", "properties": {"work of separation": {"bar": "missed, with an error in a change of 1.18 J/m², against a bar of 0.45 and 1.44 for predicting no change", "least_change_taken_as_resolved": "1.45 J/m²"}, "contact potential": {"bar": "missed, with an error in a change of 0.41 eV, against a bar of 0.30 and 0.82 for predicting no change", "least_change_taken_as_resolved": "0.45 eV"}}}, "warnings": ["Nothing tests how far the two crystals would react in time, or whether this interface could be grown. Other faces, endings or oxygen contents can give very different values."], "caution": "Some of these results are doubtful; see the notes after them.", "substrate": {"formula": "PtIn2", "space_group": "Fm-3m", "lattice_lengths_A": [6.387, 6.387, 6.387], "face": "(111)", "cells_in_the_ending": 1, "outer_planes_before_relaxing": "In, Pt at 0.9 Å, In at 1.8 Å", "on_the_relaxed_bare_face": "each element's outermost atom lies at a depth of 0.0 Å for In and 0.9 Å for Pt", "bare_work_function_eV": 4.27}, "film": {"formula": "PtSe2", "space_group": "P-3m1", "lattice_lengths_A": [3.73, 3.73, 5.346], "face": "(0001)", "cells_in_the_ending": 1, "outer_planes_before_relaxing": "Se, Pt at 1.3 Å, Se at 2.6 Å", "on_the_relaxed_bare_face": "each element's outermost atom lies at a depth of 0.0 Å for Se and 1.2 Å for Pt", "note": "The lattice lengths are the unstrained crystal's, and the bare levels the strained film's.", "bare_work_function_eV": 5.07}, "fit": "4 cells of PtSe₂(0001) on 3 of PtIn₂(111), with [2-1-10] along [1-21], in 53.0 Å² and 72 atoms; the film is strained by +4.9% and +4.9% in the plane and −7.0% along its normal", "values": {"work_of_separation_J_per_m2": 0.83, "shortest_distance_across_A": 2.65, "contact_potential_eV": 0.8}, "standard_errors": {}, "definitions": {"work_of_separation_J_per_m2": "The energy to part the interface into two relaxed slabs, with the film still strained.", "shortest_distance_across_A": "The shortest distance between an atom of the substrate and one of the film.", "contact_potential_eV": "The film's work function less the substrate's, on the bare faces that join."}, "search": ["the learned potential PET-MAD, with D3's dispersion, relaxed 32 placings, and has a work of separation of 0.83 J/m² for this one", "PtIn₂ ends, before relaxing and in one cell of its face, in In, Pt at 0.9 Å, In at 1.8 Å", "PtSe₂ ends, before relaxing and in one cell of its face, in Se, Pt at 1.3 Å, Se at 2.6 Å"], "other_endings": [], "bonding": "shortest distance across 2.65 Å (Se–Pt, the film's atom first); contacts within 1.17 times their covalent radii and 0.7 Å of both atoms' shortest: Se–Pt 1.9 per nm² at 2.65 Å, Se–In 5.7 per nm² at 2.72–2.73 Å", "structure": {"cell_A": [[0.0, 7.822, 0.0], [-6.774, -3.911, 0.0], [0.0, 0.0, 40.32]], "symbols": "In Pt In In Pt In In Pt In In Pt In In Pt In In Pt In In Pt In In Pt In In Pt In In Pt In In Pt In In Pt In Se Pt Se Se Pt Se Se Pt Se Se Pt Se Se Pt Se Se Pt Se Se Pt Se Se Pt Se Se Pt Se Se Pt Se Se Pt Se Se Pt Se", "substrate_atoms": 36, "positions_from_the_learned_potential_A": [[-4.51, 2.61, 6.51], [-4.51, -0.0, 7.34], [-2.25, 1.3, 8.27], [-4.51, 0.0, 10.11], [-2.26, 1.3, 11.02], [-4.52, 2.61, 11.95], [-2.26, 1.3, 13.79], [-4.49, 2.62, 14.71], [-4.52, -0.0, 15.52], [-4.44, 2.64, 17.47], [-4.52, -0.0, 18.21], [-2.26, 1.2, 19.14], [-6.77, -1.3, 6.51], [-6.77, 3.91, 7.34], [-4.51, 5.22, 8.27], [-6.77, -3.91, 10.11], [-4.52, -2.61, 11.02], [-6.77, -1.3, 11.95], [-4.52, -2.61, 13.79], [-0.03, 2.62, 14.71], [-0.0, 7.82, 15.51], [-0.08, 2.65, 17.47], [-0.0, 7.82, 18.19], [-4.62, -2.56, 19.15], [-2.25, 6.52, 6.51], [-2.25, 3.91, 7.34], [-6.77, 1.3, 8.27], [-2.26, 3.91, 10.11], [-0.0, 5.21, 11.02], [-2.26, 6.52, 11.95], [-0.0, 5.21, 13.79], [-2.26, 6.49, 14.71], [-2.26, 3.91, 15.74], [-2.27, 6.43, 17.47], [-2.27, 3.91, 18.78], [-6.69, 1.35, 19.14], [-4.56, 3.91, 33.81], [-0.04, -0.0, 32.61], [-5.69, -1.96, 31.41], [-4.56, 3.92, 28.81], [-0.05, 0.01, 27.61], [-5.69, -1.95, 26.4], [-4.54, 3.88, 23.97], [-0.06, -0.0, 22.79], [-5.7, -1.98, 21.59], [-4.56, -0.0, 33.81], [-0.04, 3.91, 32.61], [-5.69, 1.95, 31.41], [-4.56, 0.01, 28.81], [-0.05, 3.92, 27.61], [-5.69, 1.96, 26.4], [-4.57, -0.01, 24.01], [-0.06, 3.93, 22.76], [-5.72, 1.96, 21.59], [-1.17, 5.86, 33.81], [-3.43, -1.96, 32.61], [-2.3, -0.0, 31.41], [-1.18, 5.87, 28.81], [-3.44, -1.95, 27.61], [-2.31, 0.0, 26.4], [-1.23, 5.85, 23.97], [-3.46, -1.97, 22.76], [-2.3, 0.01, 21.59], [-1.17, 1.95, 33.81], [-3.43, 1.95, 32.61], [-2.3, 3.91, 31.41], [-1.18, 1.96, 28.81], [-3.44, 1.96, 27.61], [-2.31, 3.92, 26.4], [-1.17, 1.99, 23.97], [-3.43, 1.94, 22.76], [-2.31, 3.91, 21.4]], "relaxed_positions_A": [[-4.51, 2.61, 6.51], [-4.51, 0.0, 7.34], [-2.25, 1.3, 8.27], [-4.51, 0.0, 10.11], [-2.26, 1.3, 11.02], [-4.52, 2.61, 11.95], [-2.26, 1.3, 13.79], [-4.48, 2.62, 14.72], [-4.52, 0.0, 15.55], [-4.44, 2.63, 17.47], [-4.51, -0.01, 18.24], [-2.24, 1.2, 19.11], [-6.77, -1.3, 6.51], [-6.77, 3.91, 7.34], [-4.51, 5.22, 8.27], [-6.77, -3.91, 10.11], [-4.52, -2.61, 11.02], [-6.77, -1.3, 11.95], [-4.52, -2.61, 13.79], [-0.03, 2.63, 14.71], [-0.0, 7.82, 15.5], [-0.05, 2.64, 17.46], [0.01, 7.81, 18.17], [-4.6, -2.58, 19.12], [-2.25, 6.52, 6.51], [-2.25, 3.91, 7.34], [-6.77, 1.3, 8.27], [-2.26, 3.91, 10.11], [0.0, 5.21, 11.02], [-2.26, 6.52, 11.95], [0.0, 5.21, 13.79], [-2.27, 6.48, 14.72], [-2.26, 3.91, 15.74], [-2.25, 6.44, 17.47], [-2.25, 3.9, 18.75], [-6.69, 1.35, 19.11], [-4.56, 3.9, 33.75], [-0.04, -0.02, 32.54], [-5.69, -1.97, 31.34], [-4.57, 3.9, 28.75], [-0.05, -0.01, 27.54], [-5.7, -1.96, 26.33], [-4.53, 3.87, 23.96], [-0.05, -0.0, 22.79], [-5.68, -1.99, 21.56], [-4.56, -0.02, 33.75], [-0.04, 3.9, 32.54], [-5.69, 1.94, 31.34], [-4.57, -0.01, 28.75], [-0.05, 3.9, 27.54], [-5.7, 1.95, 26.33], [-4.56, -0.01, 24.02], [-0.04, 3.93, 22.76], [-5.72, 1.95, 21.58], [-1.17, 5.85, 33.75], [-3.43, -1.97, 32.54], [-2.3, -0.02, 31.34], [-1.18, 5.86, 28.75], [-3.44, -1.96, 27.54], [-2.31, -0.01, 26.33], [-1.23, 5.86, 23.96], [-3.46, -1.97, 22.75], [-2.29, 0.03, 21.57], [-1.17, 1.94, 33.75], [-3.43, 1.94, 32.54], [-2.3, 3.9, 31.34], [-1.18, 1.95, 28.75], [-3.44, 1.95, 27.54], [-2.31, 3.9, 26.33], [-1.16, 2.0, 23.96], [-3.41, 1.93, 22.75], [-2.3, 3.91, 21.4]], "largest_force_eV_per_A": 0.006}, "notes_on_the_results": {"warnings": ["PtSe₂ has few states at its Fermi level, which its faces, strain or doping can therefore move, and it's calculated without spin–orbit coupling.", "The calculated cell of PtSe₂ differs in shape from its measured one by over 5%, so the fit and the strains may not be the real crystal's."]}, "run_times": ["structure search with the learned potential PET-MAD and D3 (72 atoms): 110 s on 16 vCPUs (AMD EPYC).", "r²SCAN+rVV10 relaxation of a slab in our DFT code, 3 runs (36 to 72 atoms): 54 to 396 s each on 16 vCPUs (AMD EPYC, Intel Xeon).", "r²SCAN+rVV10 single point of a slab in our DFT code (72 atoms): 389 s on 60 vCPUs (Intel Xeon).", "r²SCAN+rVV10 single point of a slab in our DFT code, 2 runs (36 atoms): 77 to 167 s each on 16 vCPUs (AMD EPYC, Intel Xeon)."]}